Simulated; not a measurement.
{"formula": "RbTl3Np2Se6", "space_group": "C2/m", "property": "band gap", "method": {"name": "HSE06, without phonons or spin–orbit coupling", "program": "dft", "known_error": "We have no test on such magnets, and in our tests on four magnetic dioxides of actinides HSE06 missed the measured gap by 0.3 eV on average."}, "notes": ["Whether the gap is direct is judged in the zone of the magnetic cell, which is twice as large as the crystal's primitive cell and folds its bands.", "Spin–orbit coupling, which is left out, splits a partly filled f shell, and may change this gap markedly.", "The remaining notes are on the crystal's structure and ground state.", "A partly filled 5f shell has several states in r²SCAN, and a calculation can end in one that is up to 0.1 eV per atom above the lowest, with another gap and another ranking of the magnetic orders.", "The ground state's moments on neptunium are the spins alone, without the orbital moments that spin–orbit coupling brings. The real moments on neptunium, and their order, may be quite different, or they may vanish.", "r²SCAN puts the filled 5f levels of neptunium too high and the empty ones too low, so the real gap may be much wider than r²SCAN's.", "r²SCAN+rVV10 can choose the wrong magnetic order, or give one to a crystal that really has none."], "caution": "The crystal's structure or ground state is in some doubt; see the notes after the results.", "structure": {"cell": {"a": 19.61, "b": 4.278, "c": 9.118, "beta": 102.88}, "sites": [["Rb", "2a", 0, 0, 0], ["Tl", "2c", 0, 0, 0.5], ["Tl", "4i", 0.3435, 0, 0.1685], ["Np", "4i", 0.3257, 0, 0.6653], ["Se", "4i", 0.176, 0, 0.557], ["Se", "4i", 0.1834, 0, 0.1298], ["Se", "4i", 0.4643, 0, 0.7205]], "relaxed_in": "r²SCAN+rVV10", "starting_structure": "a calculated one from the Alexandria database"}, "values": {"band_gap_eV": 1.03, "gap_type": "indirect", "least_direct_gap_eV": 1.09, "band_gap_with_spin_orbit_eV": null}, "ground_state": {"method": "r²SCAN+rVV10", "program": "dft", "energy_above_hull_meV_per_atom": 49, "band_gap_eV": 0.45, "band_gap_with_spin_orbit_eV": 0.33, "magnetic_order": "antiferromagnetic"}, "notes_on_the_results": {"notes": ["HSE06 with spin–orbit coupling isn't set up here for magnets. The change that the coupling makes in r²SCAN+rVV10 would leave a gap of 0.91 eV, but what it does to this partly filled shell there needn't hold in HSE06.", "The remaining notes are on the crystal's structure and ground state.", "The ground state's band edges weren't searched for again with spin–orbit coupling, so its gap with that may be too wide."]}, "run_times": {"this_property": ["HSE06 single point with band energies, 2 runs (24 atoms, 15 k-points, bands at 7 k-points, spin-polarised): 29 to 42 min each on 32 vCPUs (Intel Xeon).", "PBEsol+U single point, 2 runs (24 atoms, 5 k-points, spin-polarised): 2.5 to 7.7 min each on 4 vCPUs (Intel Xeon).", "PBEsol+U search for the lowest filling of the orbitals (24 atoms, 5 k-points, spin-polarised, light settings): 24 min on 4 vCPUs (Intel Xeon).", "Together these used 40 vCPU-hours."]}}